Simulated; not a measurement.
{"formula": "WRh2Ir", "space_group": "Ama2", "property": "plasma frequency and Fermi velocity", "method": {"name": "r²SCAN", "program": "The DFT code and BoltzTraP2 26.3.1", "known_error": "In our tests on 28 metals, its plasma frequencies missed the measured ones by 13% in the median and were mostly too high, most of all in the magnets Fe and FeSn, at 1.7 and 2.6 times the measured."}, "notes": ["BoltzTraP2 interpolated the bands from 301 irreducible k-points. The sums over the Fermi surface are at 300 K, without spin–orbit coupling. The plasma frequency is Drude's, unscreened. All electrons are taken to have one mean free path λ, which isn't calculated. Correlations that make electrons heavier are left out."], "values": {"plasma_frequency_eV": 4.32, "rms_fermi_velocity_1e5_m_per_s": 3.82, "resistivity_times_mean_free_path_1e-16_ohm_m2": 11.1, "lowest_plasma_frequency_eV": 4.25, "highest_plasma_frequency_eV": 4.42, "resistivity_times_mean_free_path_along_best_axis_1e-16_ohm_m2": 10.6, "resistivity_times_mean_free_path_along_worst_axis_1e-16_ohm_m2": 11.8}, "structure": {"cell": {"a": 4.363, "b": 9.477, "c": 5.484}, "sites": [["W", "4b", 0.25, 0.1661, 0], ["Rh", "4b", 0.25, 0.1664, 0.4985], ["Rh", "4b", 0.25, 0.4157, 0.7478], ["Ir", "4b", 0.25, 0.4165, 0.2469]], "relaxed_in": "r²SCAN", "starting_structure": "a calculated one from the Open Quantum Materials Database"}, "ground_state": {"method": "r²SCAN", "program": "dft", "energy_above_hull_meV_per_atom": 0, "magnetic_order": "none"}, "notes_on_the_results": {"notes": ["The plasma frequency is 4.42 eV along b, 4.29 along a and 4.25 along c, with a root mean square of 4.32. On their own k-mesh, these sums have 0.69 states per eV and atom at the Fermi level.", "The resistivity times λ is 10.6 × 10⁻¹⁶ Ω m² along a, 10.9 along b and 11.8 along c, with a harmonic mean of 11.1."]}, "run_times": {"this_property": ["r²SCAN single point with band energies (8 atoms, 441 k-points, bands at 124 k-points): 25 s on 4 vCPUs (AMD EPYC).", "r²SCAN single point with band energies, 2 runs (8 atoms, 441 k-points): 15 s (bands at 301 k-points) and 19 s (bands at 320 k-points) on 16 vCPUs (AMD EPYC).", "BoltzTraP2, band interpolation and Boltzmann transport, 2 runs (8 atoms, 9 bands): 7 s (124 irreducible k-points) and 9 s (301 irreducible k-points) on 4 vCPUs (AMD EPYC).", "Together these used 12 vCPU-minutes."]}}